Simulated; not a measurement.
{"formula": "ScTi2Al3", "space_group": "Imma", "property": "electric field gradients and quadrupole couplings", "method": {"name": "r²SCAN", "program": "dft", "known_error": "In our tests on 74 crystals, none a known magnet or with a U, 83 quadrupole couplings lay typically 10% from the measured ones, but small ones can be far off, and in four salts with nearly degenerate d orbitals Fe's Mössbauer splittings were mostly 1.6 to 3 times too large."}, "notes": ["The gradients are for atoms at rest. Vzz is the tensor's principal value of largest size. A coupling is the size of eQVzz/h, for the isotope's tabulated quadrupole moment Q (Stone, IAEA, INDC(NDS)-0833, 2021). A site's number counts its element's sites in the structure's order.", "The gradients are those of the magnetic state, whose order, uneven filling of the orbitals or slight distortion can give a site a gradient or an asymmetry that the structure's symmetry forbids. Where it makes a site's atoms differ, the largest is given. An NQR line leaves out the hyperfine field of that order, which would split it.", "The remaining notes are on the crystal's structure and ground state.", "r²SCAN can give a metal moments that are too large, or that the real one lacks, and can choose the wrong order."], "caution": "Some of these results are doubtful; see the notes after them.", "structure": {"cell": {"a": 4.052, "b": 8.364, "c": 12.162}, "sites": [["Sc", "4e", 0, 0.25, 0.1634], ["Ti", "4e", 0, 0.25, 0.5022], ["Ti", "4e", 0, 0.25, 0.834], ["Al", "4a", 0, 0, 0], ["Al", "8h", 0, 0.0085, 0.6654]], "relaxed_in": "r²SCAN", "starting_structure": "a calculated one from the Alexandria database"}, "values": {"sites": {"Sc": {"Vzz_1e21_V_per_m2": -0.3, "asymmetry": 0.26, "isotope": "45Sc", "quadrupole_coupling_size_MHz": 1.59, "highest_NQR_line_MHz": 0.338}, "Ti1": {"Vzz_1e21_V_per_m2": 0.63, "asymmetry": 0.59, "isotope": "49Ti", "quadrupole_coupling_size_MHz": 3.78, "highest_NQR_line_MHz": 0.78}, "Ti2": {"Vzz_1e21_V_per_m2": 2.41, "asymmetry": 0.06, "isotope": "49Ti", "quadrupole_coupling_size_MHz": 14.4, "highest_NQR_line_MHz": 3.09}, "Al1": {"Vzz_1e21_V_per_m2": -2.47, "asymmetry": 0.06, "Vzz_axis": "along b", "isotope": "27Al", "quadrupole_coupling_size_MHz": 8.76, "highest_NQR_line_MHz": 2.63}, "Al2": {"Vzz_1e21_V_per_m2": -2.52, "asymmetry": 0.05, "Vzz_axis": "along b", "isotope": "27Al", "quadrupole_coupling_size_MHz": 8.95, "highest_NQR_line_MHz": 2.68}}}, "ground_state": {"method": "r²SCAN", "program": "dft", "energy_above_hull_meV_per_atom": 25, "magnetic_order": "antiferromagnetic"}, "notes_on_the_results": {"notes": ["By Löwdin's projections, Al1's p orbital along the axis of Vzz holds 1.01 electrons, and the two across it 0.77 each on average; Al2's p orbital along the axis of Vzz holds 1.01 electrons, and the two across it 0.76 each on average. These counts move charge from anions to cations, so they compare only between sites with like neighbours, and to about 0.03 electron. In our tests such counts followed large changes of a gradient, but not always those of about 10%.", "At Sc, Ti1 and Ti2, a coarser mesh of k-points may change the gradient by up to a quarter, or by 0.04 × 10²¹ V/m² where it is small."]}, "run_times": {"this_property": ["r²SCAN single point with electric field gradients, 2 runs (24 atoms, spin-polarised): 40 s (216 k-points) and 69 s (468 k-points) on 16 vCPUs (AMD EPYC).", "r²SCAN single point (24 atoms, 216 k-points, spin-polarised): 48 s on 16 vCPUs (AMD EPYC).", "Together these used 42 vCPU-minutes."]}}